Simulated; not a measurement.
{"formula": "C12H10Cl2HgN4O2", "space_group": "P2/c", "property": "refractive index and optical absorption", "method": {"name": "r²SCAN+rVV10 by independent particles, moved to HSE06's gap, without excitons, local fields, phonons or spin–orbit coupling", "program": "dft", "known_error": "In our tests on 54 crystals with direct gaps over 1.2 eV, it missed the refractive index measured below the gap by 3% on average, while Abbe numbers were about a quarter too high, and absorption near the edge was often only half the measured."}, "notes": ["Local fields would lower the index and the absorption most for light polarised perpendicular to its chains. If p, d or f levels of Hg form a band edge, spin–orbit coupling mixes them, which can brighten a weak or forbidden transition, though not one that parity forbids, and can shrink the spread between polarisations.", "The onsets share the error of HSE06's gap. In our tests on 150 semiconductors to which it gave 1 to 4 eV, HSE06 missed the measured gap by 0.3 eV on average, and was up to about 1 eV too narrow in ionic ones.", "The remaining notes are on the crystal's structure and ground state.", "The gap in r²SCAN+rVV10 is typically 20 to 30% too narrow, by our tests."], "structure": {"cell": {"a": 7.23, "b": 4.637, "c": 21.062, "beta": 102.28}, "sites": [["Hg", "2e", 0, 0.1094, 0.25], ["C", "4g", 0.0754, 0.3387, 0.0756], ["C", "4g", 0.0986, 0.4628, 0.4221], ["C", "4g", 0.1039, 0.3239, 0.8761], ["C", "4g", 0.2194, 0.3449, 0.6616], ["C", "4g", 0.2369, 0.4397, 0.1175], ["C", "4g", 0.2732, 0.3535, 0.4652], ["O", "4g", 0.2876, 0.1033, 0.4862], ["N", "4g", 0.0512, 0.2322, 0.665], ["N", "4g", 0.4175, 0.4569, 0.9796], ["H", "4g", 0.0839, 0.1666, 0.0415], ["H", "4g", 0.2361, 0.2287, 0.8701], ["H", "4g", 0.3415, 0.2611, 0.6958], ["H", "4g", 0.3749, 0.3499, 0.1172], ["H", "4g", 0.398, 0.2379, 0.9757], ["Cl", "4g", 0.322, 0.1989, 0.2971]], "relaxed_in": "r²SCAN+rVV10", "starting_structure": "a measured one from the Crystallography Open Database"}, "values": {"refractive_index_at_long_wavelengths": 1.84, "electronic_permittivity": 3.38, "refractive_index_at_589_nm": 1.89, "refractive_index_at_589_nm_by_polarisation": {"at 16° from c": 1.72, "along b": 1.81, "at 28° from a": 2.12}, "birefringence_at_long_wavelengths": 0.349, "birefringence_at_589_nm": 0.406, "abbe_number": 19, "onset_of_direct_absorption_at_1_per_μm_eV": 3.88, "onset_above_band_gap_eV": 0.0, "onset_of_direct_absorption_at_10_per_μm_eV": 3.94, "direct_absorption_at_589_nm_per_μm": 0, "efficiency_of_an_ideal_solar_cell_0.5_μm_thick_by_direct_absorption_percent": 0.1}, "ground_state": {"method": "r²SCAN+rVV10", "program": "dft", "energy_above_hull_meV_per_atom": 258, "magnetic_order": "none"}, "notes_on_the_results": {"notes": ["Every transition is moved up by 0.90 eV, which makes the least direct gap 3.88 eV, as in HSE06. That is also its band gap.", "The transition across r²SCAN+rVV10's least direct gap, at Γ, is weak: its Kane energy 2|p|²/m is 0.97 eV, as a mean over polarisations. Several states lie at each end, and the Kane energy is summed over those at one end. The first transition at that point whose mean Kane energy is 1 eV or more lies 1.38 eV higher. But absorption is strong just above that gap, so the transition across the least direct gap doesn't describe the edge.", "Some polarisation reaches 1 per μm at 3.88 eV, and at 4.43 eV all of them do, a spread of 0.55 eV. The first polarisation lies at 25° from a and the last at 21° from c, 82° apart.", "Up to 11 eV, the mean ε₂, smoothed by 0.1 eV, has peaks of 2.3 at 4.1 eV, 3.9 at 6.7 eV, 3.9 at 7.2 eV and 1.9 at 8.8 eV.", "The remaining notes are on the crystal's structure and ground state.", "Its volume ends 5% smaller than in the measured structure from which it began. The calculation leaves out thermal and zero-point expansion."]}, "run_times": {"this_property": ["HSE06 single point with band energies (62 atoms, 18 k-points, bands at 8 k-points): 67 s on 32 vCPUs (AMD EPYC).", "r²SCAN+rVV10 single point with independent-particle optics (62 atoms, 24 k-points, 12-point k-mesh for the optics, 284 bands, k·p interpolation between the k-points): 36 s on 16 vCPUs (AMD EPYC).", "r²SCAN+rVV10 single point with independent-particle optics (62 atoms, 24 k-points, 1 k-point for the optics, 90 empty bands): 28 s on 16 vCPUs (AMD EPYC).", "Together these used 53 vCPU-minutes."]}}